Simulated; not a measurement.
{"formula": "Na3BaYb2BiSb2", "space_group": "Amm2", "property": "plasma frequency and Fermi velocity", "method": {"name": "r²SCAN+rVV10", "program": "The DFT code and BoltzTraP2 26.3.1", "known_error": "In our tests on 28 metals, its plasma frequencies missed the measured ones by 13% in the median and were mostly too high, most of all in the magnets Fe and FeSn, at 1.7 and 2.6 times the measured."}, "notes": ["BoltzTraP2 interpolated the bands from 354 irreducible k-points. The sums over the Fermi surface are at 300 K, without spin–orbit coupling. The plasma frequency is Drude's, unscreened. All electrons are taken to have one mean free path λ, which isn't calculated. Correlations that make electrons heavier are left out.", "r²SCAN+rVV10 puts ytterbium's filled 4f states too high, so the real crystal may be a semiconductor, with no Fermi surface.", "The remaining notes are on the crystal's structure and ground state.", "r²SCAN binds trivalent Yb too weakly, by about 0.6 eV for each Yb atom beyond its usual error, and divalent YbCl₂ by 0.4, in our tests against measurement."], "caution": "Some of these results are doubtful; see the notes after them.", "values": {"plasma_frequency_eV": 0.6, "rms_fermi_velocity_1e5_m_per_s": 1.6, "resistivity_times_mean_free_path_1e-16_ohm_m2": 437, "lowest_plasma_frequency_eV": 0.47, "highest_plasma_frequency_eV": 0.67, "resistivity_times_mean_free_path_along_best_axis_1e-16_ohm_m2": 334, "resistivity_times_mean_free_path_along_worst_axis_1e-16_ohm_m2": 696}, "structure": {"cell": {"a": 4.807, "b": 14.34, "c": 7.918}, "sites": [["Na", "2a", 0, 0, 0], ["Na", "4d", 0, 0.1208, 0.3697], ["Ba", "2b", 0.5, 0, 0.6818], ["Yb", "4e", 0.5, 0.2093, 0.0452], ["Bi", "2b", 0.5, 0, 0.2302], ["Sb", "4d", 0, 0.177, 0.7553]], "relaxed_in": "r²SCAN+rVV10", "starting_structure": "a calculated one from the Open Quantum Materials Database"}, "ground_state": {"method": "r²SCAN+rVV10", "program": "dft", "energy_above_hull_meV_per_atom": 56, "magnetic_order": "none"}, "notes_on_the_results": {"notes": ["The plasma frequency is 0.67 eV along a, 0.64 along c and 0.47 along b, with a root mean square of 0.60. On their own k-mesh, these sums have 0.16 states per eV and atom at the Fermi level.", "The resistivity times λ is 334 × 10⁻¹⁶ Ω m² along a, 409 along c and 696 along b, with a harmonic mean of 437.", "In this method it has few carriers, whose number rests on a slight overlap of the bands, so these figures are only rough.", "The remaining notes are on the crystal's structure and ground state.", "r²SCAN puts ytterbium's filled 4f states too high, which often closes a gap. In that functional the crystal's electrons nearly fill whole bands, so the real one may well be a semiconductor.", "Spin–orbit coupling takes the ground state's density of states at the Fermi level from 0.26 to 1.71 per eV per atom. So large a change may come from a sharp peak, and is then unreliable."]}, "run_times": {"this_property": ["r²SCAN+rVV10 single point with band energies, 5 runs (9 atoms, 180 k-points): from 19 s (bands at 60 k-points) to 41 s (bands at 320 k-points) on 16 vCPUs, summing to 2.3 min.", "BoltzTraP2, band interpolation and Boltzmann transport, 3 runs (9 atoms, 16 bands): from 4 s (129 irreducible k-points) to 5 s (354 irreducible k-points) on 4 vCPUs (AMD EPYC), summing to 14 s.", "Together these used 38 vCPU-minutes."]}}